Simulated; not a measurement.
{"formula": "Y4GeAsS2", "space_group": "P2/m", "property": "Bader charges", "method": {"name": "r²SCAN, with Bader's analysis of the density", "program": "our DFT code", "known_error": "In our tests on over 100 crystals, our DFT code's and VASP's mean charges of an element differed by 0.01 e in the median, and by about 0.3 e at most, in perchlorates, where our DFT code's match a calculation with all the electrons."}, "notes": ["A Bader charge is not an oxidation state: in a salt it's usually smaller, and in an alloy it also counts how the atoms share the space.", "Our own script averages the atoms' charges, and gives any maximum of the density on a bond between two like atoms of a non-metal or metalloid to those atoms.", "Electrons between the atoms, as in an electride, count as an atom's unless the density has a maximum there."], "structure": {"cell": {"a": 6.97, "b": 4.049, "c": 7.011, "beta": 109.58}, "sites": [["Y", "2m", 0.2468, 0, 0.752], ["Y", "2n", 0.2466, 0.5, 0.2465], ["Ge", "1a", 0, 0, 0], ["As", "1f", 0, 0.5, 0.5], ["S", "1e", 0.5, 0.5, 0], ["S", "1g", 0.5, 0, 0.5]], "relaxed_in": "r²SCAN", "starting_structure": "a calculated one from the Alexandria database"}, "values": {"mean_charges_e": {"Y": 1.79, "Ge": -2.09, "As": -1.91, "S": -1.57}, "mean_basin_volumes_Å3": {"Y": 15.6, "Ge": 33.1, "As": 32.5, "S": 29.1}}, "ground_state": {"method": "r²SCAN", "program": "our DFT code", "energy_above_hull_meV_per_atom": 15, "magnetic_order": "none"}, "run_times": {"this_property": ["Our DFT code, r²SCAN single point with Bader charges (8 atoms, 432 k-points): 13 s on 16 vCPUs (AMD EPYC)."]}}